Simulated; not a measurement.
{"formula": "GeTe", "space_group": "R3m", "property": "point defect", "of": {"defect": "B on Ge's site"}, "method": {"name": "DD-RSH-CAM supercell at one k-point, with the atoms relaxed from where r²SCAN+rVV10 left them after a search in PBEsol, and corrected for its size, with r²SCAN+rVV10's changes of energy in a larger supercell of 100 atoms", "program": "VASP 6.6.1, with our DFT code for the band gap and the permittivities, our DFT code for the step to the valence-band top and the gap's change on relaxing, and pydefect 0.10.1 for the correction", "known_error": "This sort of defect wasn't checked systematically, but donors' levels deeper than 0.1 eV were 0.4 eV from measured ones on average, and anion vacancies' 0.2 eV; those tests had no larger supercell and no relaxation in the hybrid. This method failed a later check on impurities in Ge, which was that check's only host with a gap under 1 eV. It missed 3 of 7 measured levels, and we allowed at most a fifth. With each missed one put at a band edge, it was off by 30% of the gap on average, and a guess of mid-gap by 38%. That leaves out 23 more, which it hadn't settled or hadn't been run for. Any check of this hybrid's levels against measurement, here or in the notes, used r²SCAN's step from the supercell's highest filled level to the valence-band top. None was repeated with the hybrid's own step, which is used here. That step is calculated in our DFT code, and is taken to be the same in VASP. VASP's relaxation of the perfect crystal in the hybrid isn't borne out by our DFT code, in which it raises the energy by 0.4 meV per atom, so its effect on the band edges is unsure."}, "notes": ["Charges from +1 to −1 were calculated, in a supercell of 50 atoms whose images lie 10.8 Å apart. There, at one mean-value k-point, away from Γ, VASP relaxed 18 defect structures with PBEsol, and then, with r²SCAN+rVV10, the best at each charge that the defect held. A relaxation stops, often at its first step in the second functional, once it is predicted to gain under 4 meV more in the first or 8 meV in the second, and that gain is counted. One that runs out of steps may have up to 50 meV left. The size correction (after Kumagai and Oba) uses a static permittivity of 39 to 104 by axis.", "Only the nearest neighbours are listed, so longer bonds may be left out.", "The remaining notes are on the crystal's structure and ground state.", "A real form can lie above another if it is made at high pressure or temperature. DFT can also misrank two forms, as r²SCAN puts rutile above anatase, and hcp Co above bcc.", "Without spin–orbit coupling, a narrow gap in r²SCAN+rVV10 of a compound of Sb, Te, Hg or Tl can be too wide as well as too narrow."], "caution": "Some of these results are doubtful; see the notes after them.", "structure": {"cell": {"a": 4.172, "c": 10.81}, "sites": [["Ge", "3a", 0, 0, 0], ["Te", "3a", 0, 0, 0.4677]], "relaxed_in": "r²SCAN+rVV10", "starting_structure": "a calculated one from the Materials Project"}, "values": {"host_band_gap_eV": 0.56, "stable_charges": [1, 0, -1], "transition_levels": [{"charges": "+1/0", "above_valence_band_eV": 0.35, "below_conduction_band_eV": 0.21}, {"charges": "0/-1", "above_valence_band_eV": 0.53, "below_conduction_band_eV": 0.03}]}, "ground_state": {"method": "r²SCAN+rVV10", "program": "our DFT code", "energy_above_hull_meV_per_atom": 24, "magnetic_order": "none"}, "notes_on_the_results": {"notes": ["VASP then relaxed the perfect cell and three of the defect's structures in DD-RSH-CAM, on the same lattice but without dispersion forces. The perfect cell's atoms moved by up to 0.01 Å, which gained 0.01 eV, and the defect's structures were given the same moves beforehand. The valence-band top is the perfect cell's highest level, moved by DD-RSH-CAM's own step from its k-point to the true top, and the gap of 0.6 eV is DD-RSH-CAM's by our DFT code. These values leave out spin–orbit coupling, which narrows the ground state's gap by 0.08 eV. The step from the perfect cell's highest filled level to the valence-band top is 0.46 eV, by two DD-RSH-CAM runs in our DFT code: the relaxed perfect supercell at its one k-point, and the crystal's own cell on a k-mesh, with its atoms given that part of the supercell's moves which keeps the crystal's symmetry. Having only one k-point shifts that level, usually downwards through the exact exchange, and counting the step from it cancels that error. DD-RSH-CAM's share of exact exchange falls from 100% at short range to 3% at long range, which is the inverse of the crystal's electronic permittivity, and is half way between at 0.4 Å.", "With r²SCAN+rVV10, VASP also relaxed the states that are stable or nearly so in a larger supercell, of 100 atoms whose images lie 14.0 Å apart, and corrected them likewise. That changed their energies by −0.26 eV at +1, −0.18 eV at 0 and −0.08 eV at −1. DD-RSH-CAM wasn't run in that cell, and its energies at those charges are given the same changes.", "As the Fermi level rises through the gap, the defect's charge goes from +1 to 0, then −1. (+1/0) lies 0.35 eV above the valence-band top and 0.21 eV below the conduction-band bottom. (0/−1) lies 0.53 eV above the valence-band top and 0.03 eV below the conduction-band bottom.", "Counting from the valence-band top, the study from r²SCAN+rVV10's energies, in HSE06's gap of 0.7 eV, has (+1/0) at 0.32 eV; (0/−1) at 0.64 eV. That puts (+1/0) 0.40 eV and (0/−1) 0.09 eV below HSE06's conduction-band bottom.", "At a charge of −1, it has 5 Te at 2.40 to 3.40 Å, where Ge had 6 Te at 2.81 to 3.24 Å (of which 1 Te is now 3.55 Å away), and lies 0.5 Å off the site. At a charge of 0, with one unpaired electron and 55% of the atoms' spin on one B, it has 3 Te at 2.26 Å, where Ge had 6 Te at 2.81 to 3.24 Å (of which 3 Te are now 3.84 Å away), and lies 0.9 Å off the site. At a charge of +1, it has 3 Te at 2.20 Å, where Ge had 6 Te at 2.81 to 3.24 Å (of which 3 Te are now 4.04 to 4.08 Å away), and lies 1.1 Å off the site.", "The defect's own relaxation in DD-RSH-CAM gained 0.01 eV at +1, 0.01 eV at 0 and 0.01 eV at −1.", "At a charge of +1 at least one starting structure didn't settle, or rearranged the whole cell, and is left out.", "The charge 0 is stable by only 0.09 eV, which is within this method's error, so it may not be stable at all. The level (0/−1) lies so near the conduction-band bottom that the charge −1 may not be stable.", "The functionals r²SCAN+rVV10, HSE06 and DD-RSH-CAM agree that this defect can turn positive (a donor level) or negative (an acceptor level), and that it is stable at a charge of +1, 0 and −1. A level counts here however deep it is, and needn't dope the crystal. Of the levels that can be compared, (+1/0) differs most: r²SCAN+rVV10, HSE06 and DD-RSH-CAM put it 44%, 63% and 62% of the way up their gaps, and differ by 19% of the gap. These results aren't independent: each hybrid starts from r²SCAN+rVV10's structures and spins and tries no other charge, and r²SCAN+rVV10 takes HSE06's band edges.", "The remaining notes are on the crystal's structure and ground state.", "The crystal lies 24 meV per atom above another structure of this formula, one from Alexandria in space group R-3m, whose strongest bonds, judged by their lengths, form layers."]}, "run_times": {"this_property": ["Our DFT code, r²SCAN DFPT permittivity and Born charges with their ground state (2 atoms, 9×9×9 k-mesh, 18×18×18 k-mesh for the density and further k-points of its own for the field's response): 2.1 min on 4 vCPUs (Intel Xeon 6975P-C).", "Our DFT code, RPA@r²SCAN dielectric matrix at one q-point with its ground state (2 atoms, 2×2×2 k-mesh, 488 empty bands, 150 eV screening cutoff): 3 s on 4 vCPUs (AMD EPYC).", "Our DFT code, DD-RSH-CAM single point (2 atoms, 7×7×7 k-mesh): 14 s on 16 vCPUs (AMD EPYC).", "Our DFT code, DD-RSH-CAM's screened stand-in single point with band energies (2 atoms, 7×7×7 k-mesh, bands at 8 k-points): 44 s on 16 vCPUs (AMD EPYC).", "Our DFT code, r²SCAN single point, 2 runs (2 atoms): 4 s (9×9×9 k-mesh) and 7 s (196 k-points) on 4 vCPUs (Intel Xeon).", "Our DFT code, r²SCAN single point with band energies, 4 runs (2 atoms): from 4 s (432 k-points, bands at 45 k-points) to 12 s (432 k-points, bands at 249 k-points) on 4 vCPUs, summing to 24 s.", "Our DFT code, HSE06 single point with band energies (2 atoms, 7×7×7 k-mesh, bands at 8 k-points): 24 s on 16 vCPUs (AMD EPYC).", "Our DFT code, r²SCAN DFPT Γ-point phonons, permittivity and Born charges with their ground state (2 atoms, 9×9×9 k-mesh, 18×18×18 k-mesh for the density and further k-points of its own for the field's response): 2.0 min on 4 vCPUs (AMD EPYC).", "pydefect, finite-size charge corrections, 21 runs: 2 to 3 s each on 4 vCPUs, summing to 45 s.", "Our DFT code, DD-RSH-CAM single point of the perfect supercell for the step to the valence-band top (50 atoms, 1 k-point): 45 s on 16 vCPUs (Intel Xeon).", "Our DFT code, DD-RSH-CAM single point with band edges, on the relaxed atoms, for the step to the valence-band top (2 atoms, 448 k-points): 35 s on 16 vCPUs (Intel Xeon).", "Our DFT code, DD-RSH-CAM single point with band edges for the step to the valence-band top (2 atoms, 448 k-points): 35 s on 16 vCPUs (Intel Xeon).", "Its runs, timed or not, include those on the perfect crystal, and the semilocal search for the defect's structures."]}}